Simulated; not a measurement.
{"formula": "ZnV2O4", "space_group": "Cm", "property": "relaxed structure and formation energy", "method": {"name": "r²SCAN+U (U = 1 eV on V)", "program": "dft", "known_error": "On oxides and halides with a U in our tests, it missed measured formation enthalpies by 0.03 eV per atom and volumes by 1% on average. Its competing phases and elements may have used any of our builds. Put on one zero, their energies agreed within 0.13 meV per atom in nine of ten, but about one magnetic run in fifty ended in another state."}, "notes": ["A learned potential took the relaxation's first steps, and DFT finished it. No distortion of lower symmetry was looked for, except any that an order of spins or orbitals brings, so the crystal may be unstable against one.", "The hull is built from a list of measured and predicted phases of these elements, in the same method. Most of those were relaxed by a learned potential and then loosely by DFT, which in a few left the potential's cell as it was.", "The energies of the metals with a U, and of O₂, F₂ and Cl₂, each have a shift that is fitted to measured formation enthalpies.", "A label such as Zn1 counts that element's sites, in the structure's order.", "The formation energy is relative to hcp Zn, V's fitted energy and O₂'s fitted energy.", "Its gap is called direct or indirect in the zone of the magnetic cell, which is twice as large as the crystal's primitive cell and folds its bands.", "In our tests on oxides, the gap in r²SCAN with a U missed measured ones by 0.5 eV on average, and was about as often too wide as too narrow.", "r²SCAN+U can choose the wrong magnetic order, or give one to a crystal that really has none.", "With a U, an order of the d orbitals can distort a crystal far more than it really does."], "caution": "Some of these results are doubtful; see the notes after them.", "structure": {"cell": {"a": 10.318, "b": 5.943, "c": 5.945, "beta": 124.68}, "sites": [["Zn", "2a", 0, 0, 0], ["Zn", "2a", 0.3756, 0, 0.1257], ["V", "2a", 0.376, 0, 0.6326], ["V", "2a", 0.7542, 0, 0.26], ["V", "4b", 0.1278, 0.2474, 0.6302], ["O", "2a", 0.13, 0, 0.8544], ["O", "2a", 0.1337, 0, 0.4024], ["O", "2a", 0.6232, 0, 0.8663], ["O", "2a", 0.6251, 0, 0.3994], ["O", "4b", 0.3646, 0.2336, 0.8563], ["O", "4b", 0.3857, 0.2376, 0.3961]], "relaxed_in": "r²SCAN+U (U = 1 eV on V)", "before_relaxation": {"source": "a calculated one from the Materials Project", "space_group": "R3m", "cell": {"a": 6.083, "c": 14.817}, "sites": [["Zn", "3a", 0, 0, 0], ["Zn", "3a", 0, 0, 0.3772], ["V", "3a", 0, 0, 0.6218], ["V", "9b", 0.1691, 0.8309, 0.832], ["O", "3a", 0, 0, 0.2408], ["O", "3a", 0, 0, 0.756], ["O", "9b", 0.1557, 0.8443, 0.0898], ["O", "9b", 0.1745, 0.8255, 0.5763]]}}, "values": {"formation_energy_eV_per_atom": -2.267, "energy_above_hull_meV_per_atom": 73, "band_gap_eV": 1.27, "gap_is_direct": false, "least_direct_gap_eV": 1.34, "density_g_per_cm3": 5.12, "volume_Å3_per_atom": 10.71, "magnetic_order": "antiferromagnetic", "kind_of_order_is_decided_in_this_method": true, "net_moment_μB_per_formula_unit": 0.0, "dimensions_of_bonding": 3, "is_polar": true, "nearest_neighbours_Å": {"V–O": 1.92, "Zn–O": 1.96}, "neighbours": {"Zn1": "4 O (2 at 1.96 and 2 at 1.97 Å) [ZnO₄ tetrahedron]", "Zn2": "6 O at 2.07 to 2.12 Å [ZnO₆ octahedron, angles 84 to 96°]", "V1 and V3": "6 O at 1.97 to 2.10 Å [VO₆ octahedron, angles 85 to 95°]", "V2": "4 O (3 at 1.92 and 1 at 1.93 Å) [VO₄ tetrahedron]", "O1 and O5": "2 Zn at 1.96 to 2.09 Å and 2 V at 1.97 to 2.01 Å", "O2": "1 Zn at 1.97 Å and 3 V (2 at 2.02 and 1 at 2.06 Å)", "O3": "4 V (1 at 1.92, 2 at 2.07 and 1 at 2.10 Å)", "O4 and O6": "3 V at 1.92 to 2.06 Å and 1 Zn at 2.10 to 2.12 Å"}, "shortest_distances_of_other_pairs_Å": {"Zn–V": 2.93, "V–V": 2.94, "Zn–Zn": 3.48}, "lowest_mixture_of_other_formulas": [{"formula": "Zn3V9O16", "space_group": "C2", "share_of_atoms": 0.667, "formation_energy_eV_per_atom": -2.354, "structure_is_by_analogy": true}, {"formula": "V3O5", "space_group": "P-1", "share_of_atoms": 0.191, "formation_energy_eV_per_atom": -2.519, "structure_is_from": "the Materials Project"}, {"formula": "ZnO", "space_group": "P6_3mc", "share_of_atoms": 0.143, "formation_energy_eV_per_atom": -1.71, "structure_is_from": "the Materials Project"}], "energy_above_that_mixture_meV_per_atom": 26}, "measured": ["Measured on ZnV2O4 (Fd-3m): density 5100 kg/m³, or 5.1 g/cm³.", "Measured on ZnV2O4 (spinel, Fd-3m): density 5.16 g/cm³ (X-ray density).", "Measured on V2ZnO4 (Fd-3m): volume 10.62 Å³/atom (diffraction)."], "notes_on_the_results": {"notes": ["The crystal's structure is within 0.1 Å of space group R3m.", "The crystal's relaxation began in space group R3m with 14 atoms in the primitive cell, and didn't keep that symmetry.", "Through its 4 O, Zn1 shares corners with 3 Zn (Zn–O–Zn 119 to 120°) and 9 V. Through its 6 O, Zn2 shares edges with 6 V, and corners with 3 Zn (Zn–O–Zn 119 to 120°) and 3 V. Through their 6 O, V1 and V3 each share edges with 2 Zn and 4 V, and corners with 3 Zn and 3 V (V–O–V 123 to 124°). Through its 4 O, V2 shares corners with 3 Zn and 9 V (V–O–V 123 to 124°).", "The crystal lies 73 meV per atom above another structure of this formula, one from the Materials Project in space group I4_1/a. That structure has a formation energy of −2.340 eV per atom and 10.6 Å³ per atom, and is listed with 14 atoms in its primitive cell. On its own mesh of k-points, that structure's gap is 1.4 eV in r²SCAN+U (a full calculation may find another magnetic order, and a gap that differs by about 1 eV).", "Occupations of the d shells' natural orbitals, out of 1 for each spin, with U = 1 eV on V: V2, majority 0.98, 0.97, 0.22 × 2, 0.20 and minority 0.17 × 2, 0.16, 0.08 × 2; V1, majority 0.97 × 2, 0.27, 0.23, 0.13 and minority 0.24, 0.20, 0.11, 0.08 × 2; V3, majority 0.98, 0.97, 0.26, 0.24, 0.16 and minority 0.22, 0.21, 0.10, 0.08 × 2.", "The electrons with a U may settle in several states, and this is the lowest that a search found in this cell. The orbitals with a U have less symmetry than the starting structure, and the atoms were free to follow."]}, "run_times": {"relaxation_and_ground_state": ["The learned potential PET-OMat, first guess at the structure, which DFT may not use (14 atoms): 10 s on 4 vCPUs (AMD EPYC).", "r²SCAN+U single point, 11 runs: from 8 s (14 atoms, 4×4×4 k-mesh, light settings) to 32 s (28 atoms, 24 k-points, spin-polarised, light settings) on 4 vCPUs (AMD EPYC), summing to 3.6 min.", "r²SCAN+U single point, 8 runs (spin-polarised): from 12 s (28 atoms, 32 k-points, light settings) to 48 s (28 atoms, 200 k-points) on 16 vCPUs (AMD EPYC), summing to 2.8 min.", "r²SCAN+U search for the lowest filling of the orbitals, 2 runs (spin-polarised, light settings): 35 s (28 atoms, 15 k-points) and 93 s (14 atoms, 16 k-points) on 4 vCPUs (AMD EPYC).", "r²SCAN+U relaxation (14 atoms, 4×4×4 k-mesh, spin-polarised, 6 steps): 31 s on 4 vCPUs (AMD EPYC).", "r²SCAN+U relaxation, 3 runs (spin-polarised, 6 steps): from 19 s (14 atoms, 4×4×4 k-mesh) to 28 s (28 atoms, 32 k-points) on 16 vCPUs (AMD EPYC), summing to 69 s.", "r²SCAN+U single point with band energies, 2 runs (28 atoms, 200 k-points, spin-polarised): 53 s (bands at 19 k-points) and 87 s (bands at 78 k-points) on 16 vCPUs (AMD EPYC).", "Together these used 2.1 vCPU-hours."]}}